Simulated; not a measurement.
{"formula": "Sr2PdF6", "space_group": "Cmce", "property": "dielectric response", "method": {"name": "r²SCAN perturbation theory, at 0 K", "program": "dft", "known_error": "In our tests against measurements, in r²SCAN, electronic permittivities under 5, in transition metals' compounds, were typically 10% off (4 crystals), and static ones under 20 were 4% off (85, mostly measured at room temperature)."}, "notes": ["The indices and the reflectance, at normal incidence, hold well below the gap and above the vibrations, and the polarisability is by Clausius and Mossotti's relation. A single permittivity is a mean over directions, and the single index and the reflectance follow from the mean electronic permittivity. The principal indices are listed lowest first, and the birefringence is their spread.", "Tensors have x along a and y in the plane of a and b, and a Born tensor is that of the atom at its site's listed position, with a row for each direction of the field. An element's sites are numbered in the structure's order.", "The listed frequencies are harmonic, at Γ and transverse, with each degenerate set given once. Stability away from Γ wasn't calculated.", "The remaining notes are on the crystal's structure and ground state.", "In our tests on compounds of Rh, Ir, Pd, Pt or Au with oxygen or a halogen, the gap in r²SCAN was typically 30 to 50% narrower than HSE06's, which may itself be too wide."], "structure": {"cell": {"a": 16.567, "b": 5.811, "c": 5.806}, "sites": [["Sr", "8d", 0.3362, 0, 0], ["Pd", "4a", 0, 0, 0], ["F", "8e", 0.25, 0.2417, 0.25], ["F", "16g", 0.0861, 0.1673, 0.8322]], "relaxed_in": "r²SCAN", "starting_structure": "a guess, made by putting other elements into another crystal's structure, and relaxing or resizing it with learned potentials"}, "values": {"static_permittivity": 6.2, "electronic_permittivity": 2.44, "ionic_permittivity": 3.76, "refractive_index": 1.56, "principal_refractive_indices": [1.55, 1.551, 1.585], "birefringence": 0.035, "reflectance_below_the_gap": 0.048, "electronic_polarisability_Å3_per_formula_unit": 10.8, "static_permittivity_tensor": [[6.4, 0, 0], [0, 6.11, 0], [0, 0, 6.09]], "electronic_permittivity_tensor": [[2.51, 0, 0], [0, 2.4, 0], [0, 0, 2.41]], "born_charges_e": [{"site": "Sr", "mean": 2.54, "tensor": [[2.61, 0, 0], [0, 2.5, 0.17], [0, -0.12, 2.51]]}, {"site": "Pd", "mean": 1.71, "tensor": [[2.19, 0, 0], [0, 1.47, -0.79], [0, -0.8, 1.47]]}, {"site": "F1", "mean": -1.26, "tensor": [[-1.38, 0, 0.04], [0, -1.21, 0], [0.08, 0, -1.21]]}, {"site": "F2", "mean": -1.06, "tensor": [[-1.16, -0.37, 0.38], [-0.4, -1.01, 0.15], [0.41, 0.15, -1.02]]}], "infrared_active_frequencies_cm-1": [85, 88, 116, 118, 149, 151, 178, 183, 197, 219, 220, 228, 228, 243, 269, 280, 280, 299, 498, 498, 530], "permittivity_that_each_adds": [0.22, 0.3, 0.06, 0.03, 0.01, 0.62, 0.05, 0.03, 0.43, 0.11, 0.52, 0.03, 0.08, 0.0, 0.09, 0.2, 0.23, 0.5, 0.08, 0.08, 0.09], "other_optical_frequencies_cm-1": [79, 86, 108, 110, 110, 112, 118, 147, 170, 180, 188, 192, 210, 225, 225, 228, 233, 237, 245, 247, 280, 290, 298, 335, 336, 433, 434, 495, 508, 512], "highest_polar_longitudinal_frequency_cm-1": 568}, "ground_state": {"method": "r²SCAN", "program": "dft", "energy_above_hull_meV_per_atom": 1, "magnetic_order": "none"}, "notes_on_the_results": {"notes": ["Of the 3.76 that the ions add to the mean permittivity, 0.62 comes from the vibration at 151 cm⁻¹ (kinetic energy 47% Sr, 30% Pd and 22% F), 0.52 from that at 220 cm⁻¹ (67% F and 32% Sr) and 0.50 from that at 299 cm⁻¹ (88% F). The lowest vibration that adds 0.1 or more is at 85 cm⁻¹ (43% Pd, 37% F and 19% Sr), and adds 0.22. The polar vibrations' mean frequency, weighted by what each adds and taken over inverse squares, is 161 cm⁻¹.", "The lowest optical vibration's kinetic energy is 78% F and 22% Sr, and the highest one's 75% F and 24% Pd.", "The structure's symmetry forbids piezoelectricity."]}, "run_times": {"this_property": ["r²SCAN DFPT Γ-point phonons, permittivity and Born charges with their ground state (18 atoms, 75 k-points, further k-points of its own for the field's response): 45 s on 16 vCPUs (AMD EPYC)."]}}